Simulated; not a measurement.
{"formula": "Ba3Sb2O", "space_group": "Pbam", "property": "vacancy", "of": {"defect": "Ba vacancy", "site": ["Ba", "4g", 0.0289, 0.1734, 0], "charge": 0}, "method": {"name": "r²SCAN+rVV10 supercell, relaxed in a fixed cell", "program": "dft", "known_error": "In 25 pure metals the vacancy's energy was 0.3 eV from the measured one on average and up to 1.1 eV off, and five vacancies other than O's in compounds with a gap were 0.2 to 1.1 eV too low; no alloy or metallic compound was checked, and of magnetic compounds only two oxides, whose O vacancies were 0.3 and 0.9 eV too high."}, "notes": ["It is in a supercell of 72 atoms that repeats every 12.4 Å.", "In the compound the chemical potential of Ba is at most its element's, and wherever it is lower, the vacancy costs less by as much.", "Only the neutral defect was calculated, though in a crystal with a gap a charged one may cost less.", "An element's sites are numbered in the order in which the structure lists them.", "The values leave out spin–orbit coupling.", "The remaining notes are on the crystal's structure and ground state.", "Without spin–orbit coupling, a narrow gap in r²SCAN+rVV10 of a compound of Sb, Te, Hg or Tl can be too wide as well as too narrow."], "caution": "Some of these results are doubtful; see the notes after them.", "values": {"formation_energy_with_its_atom_put_in_its_element_eV": 4.15, "the_same_with_no_atom_moved_eV": 5.21, "element_as": "bcc Ba (space group Im-3m)", "change_of_net_moment_muB": 0.0}, "structure": {"cell": {"a": 12.45, "b": 12.689, "c": 5.087}, "sites": [["Ba", "4g", 0.0289, 0.1734, 0], ["Ba", "4g", 0.1812, 0.5157, 0], ["Ba", "4h", 0.2445, 0.7391, 0.5], ["Sb", "4h", 0.0121, 0.3879, 0.5], ["Sb", "4h", 0.1121, 0.9785, 0.5], ["O", "4g", 0.2299, 0.1942, 0]], "relaxed_in": "r²SCAN+rVV10", "starting_structure": "a measured one from the Crystallography Open Database"}, "ground_state": {"method": "r²SCAN+rVV10", "program": "dft", "energy_above_hull_meV_per_atom": 0, "magnetic_order": "none"}, "notes_on_the_results": {"notes": ["Of the sites that DFT relaxed, the cheapest is Ba1.", "Relaxing moves the nearest atom, O, by 0.99 Å outwards. The only distance that shortens by 0.4 Å or more, to under 3.6 Å, is Ba–O, from 4.08 to 2.77 Å.", "The crystal's gap in r²SCAN+rVV10 is 0.66 eV, and the vacancy leaves 2.0 holes in the valence band or near it. Electrons or holes crowd the band of so small a cell, and an estimate of that, 0.06 eV, has been taken off the energy.", "Many real oxides, nitrides and halides trap a hole on one or two anions beside a cation's vacancy, and a functional without exact exchange tends to spread it. So such a vacancy's empty levels may lie much deeper in the gap, and nothing here shows that it is a shallow acceptor.", "A learned potential (PET-OMat) gave DFT its first guesses, and found no other low minimum by pushing the atoms around this vacancy. From the undistorted crystal, DFT reached the same energy. Also relaxed: Ba2, 0.06 eV higher (its largest move is O's 0.98 Å and its shortest new contact is Ba–O at 2.79 Å); Ba3, 0.19 eV higher (its largest move is O's 0.34 Å)."]}, "run_times": {"this_property": ["The learned potential PET-OMat, relaxations of a supercell with a vacancy (71 atoms, 3 defect positions): 39 s on 16 vCPUs (AMD EPYC).", "r²SCAN+rVV10 relaxation in a fixed cell, 7 runs (4 k-points): from 43 s (71 atoms, 5 steps) to 79 s (71 atoms, 10 steps) on 16 vCPUs (AMD EPYC), summing to 6.3 min.", "r²SCAN+rVV10 single point, 18 runs: from 17 s (24 atoms, 81 k-points) to 1.8 min (71 atoms, 3×3×3 k-mesh) on 16 vCPUs (AMD EPYC), summing to 16 min.", "r²SCAN+rVV10 single point (24 atoms, 12 k-points): 26 s on 4 vCPUs (AMD EPYC).", "Together these used 6.1 vCPU-hours.", "Its runs, timed or not, include those on the perfect crystal, but not any shared ones behind its element's energy."]}}